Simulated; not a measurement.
{"formula": "AmTaF7", "space_group": "P2_1/m", "property": "band gap", "method": {"name": "HSE06, without phonons or spin–orbit coupling", "program": "our DFT code", "known_error": "We have no test on such magnets, and in our tests on four magnetic dioxides of actinides HSE06 missed the measured gap by 0.3 eV on average."}, "notes": ["With americium this gap may depend on the code: in our one test, of its diiodide, VASP's was 0.4 eV narrower than our DFT code's.", "HSE06's band edges were sought on its k-mesh, at points where the ground state's bands lie at or near their edges, and where its own levels pointed to a narrower gap. So a place that symmetry doesn't fix is usually taken from those bands, and is only rough.", "HSE06 with spin–orbit coupling isn't set up here for magnets.", "Spin–orbit coupling, which is left out, splits a partly filled f shell, and may change this gap markedly.", "Coordinates of k are in the reciprocal axes of the conventional cell.", "The remaining notes are on the crystal's structure and ground state.", "Nearly all the compounds of Am from which the hull is built are copies of like elements' compounds, so a missing competing phase is likelier than usual.", "A partly filled 5f shell has several states in r²SCAN, and a calculation can end in one that is up to 0.1 eV per atom above the lowest, with another gap and another ranking of the magnetic orders. In our tests against measurement, r²SCAN bound trivalent americium too weakly, by about 0.8 eV for each Am atom, and tetravalent by 0.4. So it can make americium divalent where it really isn't.", "The ground state's moments on americium are the spins alone, without the orbital moments that spin–orbit coupling brings. In trivalent americium, the usual kind, the orbital moment cancels the spin, so americium may really have no moment.", "r²SCAN puts the filled 5f levels of americium too high and the empty ones too low, so the real gap may be much wider than r²SCAN's, as it was by 1.5 to 2 eV in our tests of three dioxides.", "The ground state's two gaps alone don't show whether spin–orbit coupling has inverted the bands.", "r²SCAN can choose the wrong magnetic order, or give one to a crystal that really has none."], "structure": {"cell": {"a": 4.884, "b": 7.237, "c": 6.714, "beta": 93.95}, "sites": [["Am", "2e", 0.0304, 0.25, 0.3149], ["Ta", "2e", 0.4651, 0.25, 0.7815], ["F", "2e", 0.165, 0.25, 0.9552], ["F", "2e", 0.5864, 0.25, 0.5033], ["F", "2e", 0.6472, 0.25, 0.053], ["F", "4f", 0.1921, 0.0754, 0.64], ["F", "4f", 0.3228, 0.5253, 0.2157]], "relaxed_in": "r²SCAN", "starting_structure": "a guess, made by putting other elements into another crystal's structure, with its cell estimated from like compounds, by learned potentials and a fit to DFT's volumes"}, "values": {"band_gap_eV": 1.23, "gap_type": "direct", "valence_top_at": "near k = (0.5, 0.4, −0.5)", "conduction_bottom_at": "near k = (0.5, 0.4, −0.5)", "least_direct_gap_eV": 1.23, "band_gap_with_spin_orbit_eV": null}, "ground_state": {"method": "r²SCAN", "program": "our DFT code", "energy_above_hull_meV_per_atom": 0, "band_gap_eV": 0.38, "band_gap_with_spin_orbit_eV": 0.1, "magnetic_order": "ferromagnetic"}, "notes_on_the_results": {"notes": ["Both edges belong to the majority spin."]}, "run_times": {"this_property": ["Our DFT code, HSE06 single point with band energies (18 atoms, 36 k-points, bands at 10 k-points, spin-polarised): 2.9 min on 16 vCPUs (AMD EPYC).", "Our DFT code, PBEsol+U single point (18 atoms, 12 k-points, spin-polarised): 12 s on 4 vCPUs (Intel Xeon).", "Our DFT code, HSE06 single point (18 atoms, 36 k-points, spin-polarised): 54 s on 16 vCPUs (AMD EPYC).", "Together these used 61 vCPU-minutes."]}}